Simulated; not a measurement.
{"formula": "PbLu2F8", "space_group": "C2/m", "property": "electric field gradients and quadrupole couplings", "method": {"name": "r²SCAN", "program": "dft", "known_error": "In our tests on 74 crystals, 83 quadrupole couplings of various elements lay typically 10% from the measured ones, and within 25% four times in five, though small ones can be far off."}, "notes": ["The gradients are for atoms at rest. Vzz is the tensor's principal value of largest size. A coupling is the size of eQVzz/h, for the isotope's tabulated quadrupole moment Q (Stone, IAEA, INDC(NDS)-0833, 2021). A site's number counts its element's sites in the structure's order.", "Spin–orbit coupling is left out, which can move the gradients at and beside Pb and Lu. In our tests it moved some heavy elements' by next to nothing, and Bi's in Bi₂Se₃ by over half.", "We haven't compared a gradient at Pb with measurement, so the known error doesn't cover it.", "The remaining notes are on the crystal's structure and ground state.", "Without spin–orbit coupling, the gap in r²SCAN of a halide of Tl or Pb is typically about 10% too narrow.", "With spin–orbit coupling a gap in r²SCAN is usually too narrow, so it needn't be nearer the real one than the gap without."], "caution": "Some of these results are doubtful; see the notes after them.", "values": {"sites": {"Pb": {"Vzz_1e21_V_per_m2": 7.52, "asymmetry": 0.36}, "Lu": {"Vzz_1e21_V_per_m2": 10.2, "asymmetry": 0.03, "Vzz_axis": "at 53° to its shortest bond (to F)", "isotope": "175Lu", "quadrupole_coupling_size_MHz": 858, "highest_NQR_line_MHz": 184}, "F1": {"Vzz_1e21_V_per_m2": 3.89, "asymmetry": 0.96}, "F2": {"Vzz_1e21_V_per_m2": -5.69, "asymmetry": 0.13}, "F3": {"Vzz_1e21_V_per_m2": -2.1, "asymmetry": 0.83}}}, "structure": {"cell": {"a": 6.822, "b": 10.165, "c": 4.18, "beta": 100.9}, "sites": [["Pb", "2a", 0, 0, 0], ["Lu", "4h", 0, 0.3223, 0.5], ["F", "4g", 0, 0.254, 0], ["F", "4i", 0.3866, 0, 0.2148], ["F", "8j", 0.1894, 0.138, 0.5708]], "relaxed_in": "r²SCAN", "starting_structure": "a calculated one, made by putting other elements into a structure from the Materials Project or the Crystallography Open Database and relaxing it with the learned potential PET-OMat"}, "ground_state": {"method": "r²SCAN", "program": "dft", "energy_above_hull_meV_per_atom": 12, "magnetic_order": "none"}, "notes_on_the_results": {"notes": ["Where the asymmetry is near 1, Vzz's sign and axis say little."]}, "run_times": {"this_property": ["r²SCAN single point with electric field gradients (11 atoms, 288 k-points): 33 s on 4 vCPUs (Intel Xeon)."]}}